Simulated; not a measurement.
{"formula": "C7H11N3O4", "space_group": "P2_1", "property": "refractive index and optical absorption", "method": {"name": "r²SCAN+rVV10 by independent particles, moved to HSE06's gap, without excitons, local fields, phonons or spin–orbit coupling", "program": "dft", "known_error": "In our tests on three crystals of molecules or rare-gas atoms the refractive index was 6 to 9% too high, partly because their relaxed cells are denser than the measured ones."}, "notes": ["Local fields, which are strong in a molecule or a molecular ion, would lower the index most along its bonds, and can halve the birefringence, though they hardly changed a carbonate's.", "The onsets rest on HSE06's gap, which is too narrow in such crystals, and leave out excitons, which lower a real edge and so take back much of that error, or reverse it. In our two tests, that gap lay 0.3 and 0.4 eV above the measured edge of absorption.", "The remaining notes are on the crystal's structure and ground state.", "In a crystal of molecules, the gap in r²SCAN+rVV10 was typically 35 to 45% narrower than by G₀W₀ in our tests."], "structure": {"cell": {"a": 4.472, "b": 9.732, "c": 10.308, "beta": 91.51}, "sites": [["C", "2a", 0.0619, 0, 0.2742], ["C", "2a", 0.0184, 0.6398, 0.7806], ["C", "2a", 0.1249, 0.6633, 0.0958], ["C", "2a", 0.2138, 0.6288, 0.902], ["C", "2a", 0.2474, 0.7574, 0.9879], ["C", "2a", 0.354, 0.6163, 0.1958], ["C", "2a", 0.4206, 0.172, 0.6015], ["H", "2a", 0.074, 0.2022, 0.8575], ["H", "2a", 0.1777, 0.9406, 0.2012], ["H", "2a", 0.184, 0.1971, 0.1957], ["H", "2a", 0.0861, 0.8373, 0.9614], ["H", "2a", 0.2095, 0.0092, 0.3597], ["H", "2a", 0.1393, 0.4443, 0.6988], ["H", "2a", 0.1939, 0.1673, 0.6373], ["H", "2a", 0.4476, 0.3924, 0.045], ["H", "2a", 0.4269, 0.5782, 0.8824], ["H", "2a", 0.4423, 0.2547, 0.5317], ["H", "2a", 0.4805, 0.074, 0.5586], ["O", "2a", 0.0569, 0.5569, 1.0036], ["O", "2a", 0.3694, 0.7043, 0.2944], ["O", "2a", 0.4681, 0.3123, 0.9888], ["O", "2a", 0.4949, 0.013, 0.8122], ["N", "2a", 0.0393, 0.4173, 0.4046], ["N", "2a", 0.0637, 0.8221, 0.6421], ["N", "2a", 0.193, 0.7209, 0.6855]], "relaxed_in": "r²SCAN+rVV10", "starting_structure": "a measured one from the Crystallography Open Database"}, "values": {"refractive_index_at_long_wavelengths": 1.62, "electronic_permittivity": 2.63, "refractive_index_at_589_nm": 1.64, "refractive_index_at_589_nm_by_polarisation": {"at 30° from a": 1.54, "at 32° from c": 1.65, "along b": 1.73}, "birefringence_at_long_wavelengths": 0.17, "birefringence_at_589_nm": 0.185, "abbe_number": 46, "onset_of_direct_absorption_at_1_per_μm_eV": 5.54, "onset_above_band_gap_eV": 0.03, "onset_of_direct_absorption_at_10_per_μm_eV": 6.75, "direct_absorption_at_589_nm_per_μm": 0, "efficiency_of_an_ideal_solar_cell_0.5_μm_thick_by_direct_absorption_percent": 0.0}, "ground_state": {"method": "r²SCAN+rVV10", "program": "dft", "energy_above_hull_meV_per_atom": 355, "magnetic_order": "none"}, "notes_on_the_results": {"notes": ["Every transition is moved up by 1.16 eV, which makes the least direct gap 5.54 eV, as in HSE06. The band gap in HSE06 is 5.52 eV, and without phonons nothing is absorbed between the two.", "The transition across r²SCAN+rVV10's least direct gap, at Γ, is weak: its Kane energy 2|p|²/m is 0.05 eV, as a mean over polarisations. The first transition at that point whose mean Kane energy is 1 eV or more lies 1.25 eV higher.", "Some polarisation reaches 1 per μm at 5.54 eV, and at 5.96 eV all of them do, a spread of 0.42 eV. The first polarisation lies along b and the last at 16° from a, 90° apart.", "Up to 13 eV, the mean ε₂, smoothed by 0.1 eV, has peaks of 5.1 at 6.9 eV, 1.7 at 7.9 eV, 0.86 at 8.5 eV and 1.6 at 10.1 eV.", "The remaining notes are on the crystal's structure and ground state.", "Its volume ends 8% smaller than in the measured structure from which it began. The calculation leaves out thermal and zero-point expansion."]}, "run_times": {"this_property": ["HSE06 single point with band energies (50 atoms, 12 k-points, bands at 5 k-points): 36 s on 16 vCPUs (AMD EPYC).", "r²SCAN+rVV10 single point with independent-particle optics (50 atoms, 40 k-points, 20-point k-mesh for the optics, 192 bands, k·p interpolation between the k-points): 37 s on 16 vCPUs (AMD EPYC).", "r²SCAN+rVV10 single point with independent-particle optics (50 atoms, 40 k-points, 1 k-point for the optics, 74 empty bands): 48 s on 16 vCPUs (AMD EPYC).", "Together these used 32 vCPU-minutes."]}}